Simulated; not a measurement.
{"formula": "Rb3PuF6", "space_group": "P2_1/c", "property": "magnetic ground state among collinear orders", "method": {"name": "r²SCAN", "program": "dft", "known_error": "On compounds of Ce, Yb and the actinides in our tests, it told rightly whether a magnet has a net moment or is an antiferromagnet in 29 of 41, and gave moments to 30 of 43 that have no magnetic order."}, "notes": ["The moments are spins alone, and a site's is that within a sphere whose radius is about 0.4 of its atom's shortest bond.", "The values with spin–orbit coupling rest on a further run, with no atom moved and the spins started along c. All the others leave it out. A small change in an actinide's spin doesn't show that the coupling matters little.", "A partly filled 5f shell has several states in r²SCAN, and a calculation can end in one that is up to 0.1 eV per atom above the lowest, with another gap and another ranking of the magnetic orders.", "The moments on plutonium are the spins alone, without the orbital moment, which opposes the spin and is usually as large or larger. The real moments on plutonium, and their order, may be quite different, or they may vanish. With five 5f electrons plutonium's real moment is about 1 μB at most, and with six it is zero, so a larger spin here doesn't mean a larger real moment.", "r²SCAN puts the filled 5f levels of plutonium too high and the empty ones too low, so the real gap may be much wider than r²SCAN's, as it was by 1.5 to 2 eV in our tests of three dioxides.", "With spin–orbit coupling a gap in r²SCAN is usually too narrow, so it needn't be nearer the real one than the gap without."], "caution": "Some of these results are doubtful; see the notes after them.", "structure": {"cell": {"a": 6.669, "b": 6.916, "c": 11.539, "beta": 124.72}, "sites": [["Rb", "2a", 0, 0, 0], ["Rb", "4e", 0.226, 0.0526, 0.7479], ["Pu", "2d", 0.5, 0, 0.5], ["F", "4e", 0.1732, 0.1854, 0.4406], ["F", "4e", 0.2489, 0.7369, 0.4255], ["F", "4e", 0.3998, 0.0652, 0.2757]], "relaxed_in": "r²SCAN", "starting_structure": "a calculated one from the Alexandria database"}, "values": {"magnetic_order": "ferromagnetic", "kind_of_order_is_decided_in_this_method": false, "net_moment_μB_per_formula_unit": 5.0, "magnetisation_T": 0.27, "site_moments_μB": {"Pu": 4.37}, "with_spin_orbit": {"sizes_of_spin_moments_μB": {"Pu": 4.22}, "net_spin_moment_μB_per_formula_unit": 4.86}, "without_it_on_the_same_k_points": {"sizes_of_spin_moments_μB": {"Pu": 4.37}, "net_spin_moment_μB_per_formula_unit": 5.0}}, "ground_state": {"method": "r²SCAN", "program": "dft", "energy_above_hull_meV_per_atom": 30}, "notes_on_the_results": {"notes": ["The lowest orders that were compared lie within 1 meV per magnetic atom of each other, so in this method the crystal would order only below about 10 K, if at all, unless other pairs of spins couple more strongly.", "The magnetic order is undecided, since the lowest states are too close to rank with confidence. One of them has opposed spins and no net moment, and the values are for another.", "This is the lowest state found from eight collinear starts. An order that turns over less often, as with two layers up and two down, or unevenly, as with one spin in four, lies closer to parallel spins, at 0.0 meV per Pu with the full k-points, but isn't counted as the best other state.", "A run with spin–orbit coupling can settle in several states, so it was started both afresh and from the saved density of a run without the coupling. The start from the density gives the values with the coupling, since it ended 23 meV per Pu atom below the fresh start, which had a gap of 1.11 eV. These starts can't rule out a still lower state. Each run that read the density was on the DFT code, and its time includes a repeat of the run that saved it."]}}